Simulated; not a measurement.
{"formula": "GeNb2O6", "space_group": "Cc", "property": "point defect", "of": {"defect": "Ni on Ge's site"}, "method": {"name": "r²SCAN supercell at one k-point, searched from several starting structures in PBEsol, corrected for its size, and set against HSE06's band edges", "program": "VASP 6.6.1, with our DFT code for the band edges and the permittivity, and pydefect 0.10.1 for the correction", "known_error": "Twenty-nine levels of Ti to Cu, nearly all in tetrahedral semiconductors, were 0.2 eV from measured ones on average, but both in gaps of over 3.5 eV were 0.8 too high; formation energies were 0.5 eV off for Schottky and Frenkel pairs, nearly all in halides, and a like calculation of neutral oxygen vacancies was 0.8 eV off."}, "notes": ["Charges from +4 to −2 were calculated, in a supercell of 72 atoms whose images lie 10.4 Å apart. There, at one mean-value k-point, away from Γ, VASP relaxed 34 defect structures with PBEsol, and then, with r²SCAN, the best at each charge that the defect held. A relaxation stops, often at its first step in the second functional, once it is predicted to gain under 4 meV more in the first or 8 meV in the second, and that gain is counted. One that runs out of steps may have up to 50 meV left. The size correction (after Kumagai and Oba) uses a static permittivity of 20 to 47 by axis.", "The remaining notes are on the crystal's structure and ground state.", "The gap in r²SCAN is typically 20 to 30% too narrow, by our tests."], "caution": "Some of these results are doubtful; see the notes after them.", "values": {"stable_charges": null, "transition_levels": null, "formation_energy_with_fermi_level_at_valence_band_top_eV": null, "formation_energy_with_fermi_level_in_mid_gap_eV": null}, "structure": {"cell": {"a": 16.862, "b": 4.876, "c": 5.574, "beta": 89.99}, "sites": [["Ge", "4a", 0, 0.1895, 0], ["Nb", "4a", 0.1627, 0.2457, 0.3805], ["Nb", "4a", 0.3255, 0.2567, 0.0232], ["O", "4a", 0.0599, 0.077, 0.2946], ["O", "4a", 0.1321, 0.4588, 0.6309], ["O", "4a", 0.2083, 0.0612, 0.0457], ["O", "4a", 0.2713, 0.4371, 0.3423], ["O", "4a", 0.3483, 0.0415, 0.7598], ["O", "4a", 0.4213, 0.4253, 0.0756]], "relaxed_in": "r²SCAN", "starting_structure": "a guess, made by putting other elements into another crystal's structure, and relaxing or resizing it with learned potentials"}, "ground_state": {"method": "r²SCAN", "program": "our DFT code", "energy_above_hull_meV_per_atom": 17, "magnetic_order": "none"}, "notes_on_the_results": {"notes": ["The band edges are HSE06's, by our DFT code, 2.7 eV apart. Aligned by the mean electrostatic potential, HSE06's valence-band top lies 0.31 eV below r²SCAN's, and its conduction-band bottom 0.35 eV above r²SCAN's, whose gap is 2.03 eV with the supercell's settings. Unless it is said below, a deep level stays put while those edges move, so its depth changes by that edge's shift.", "The defect's levels aren't settled, since at a charge of −2 a run didn't finish or didn't settle.", "The study goes on without counting those runs of the defect, so none of the numbers below is settled. As the Fermi level rises through the gap, the defect's charge goes from +4 to +2, then 0, then −2. (+4/+2) lies 0.52 eV above the valence-band top and 2.17 eV below the conduction-band bottom. It takes more than one electron at once (negative U), and there the charge +3 lies 0.13 eV higher. (+2/0) lies 0.68 eV above the valence-band top and 2.01 eV below the conduction-band bottom. It takes more than one electron at once (negative U), and there the charge +1 lies 0.12 eV higher. (0/−2) lies 2.06 eV above the valence-band top and 0.63 eV below the conduction-band bottom. It takes more than one electron at once, but there the charge −1 lies 0.04 eV higher, so near that a negative U isn't shown.", "At a charge of 0, with two unpaired electrons and 85% of the atoms' spin on one Ni, it has 4 O at 1.86 to 2.18 Å, where Ge had 3 O at 1.90 to 2.00 Å, and lies 0.5 Å off the site. At a charge of +2, with two unpaired electrons and 85% of the atoms' spin on one Ni, it has 4 O at 1.89 to 2.10 Å, where Ge had 3 O at 1.90 to 2.00 Å, and lies 0.5 Å off the site, and one Ge atom has moved 0.8 Å off its site. At a charge of −2, it has 3 O at 1.80 to 1.92 Å, where Ge had 3 O at 1.90 to 2.00 Å, and lies 1.2 Å off the site. At a charge of +4, with two unpaired electrons and 86% of the atoms' spin on one Ni, it has 4 O at 1.89 to 2.07 Å, where Ge had 3 O at 1.90 to 2.00 Å, and lies 0.5 Å off the site, and 2 Ge atoms have moved 0.7 Å off their sites.", "Formation energy, not settled: 1.68 eV with the Fermi level in mid-gap (−0.71 eV at the valence-band top and 0.42 eV at the conduction-band bottom), under the conditions of growth that favour the defect most, with chemical potentials, counted from the elements at 0 K, of −0.53 eV for Ni and 0.00 eV for Ge, in equilibrium with elemental Ge and solid NiGe from the Materials Project. Where the energy is below zero, the defect would form until it had moved the Fermi level. These energies put the crystal 17 meV per atom above its competing phases of other formulas, which is within the functional's error, so it is taken as level with them, which narrows the chemical potentials' range or fixes them.", "At a charge of +2 the defect can capture an electron from the conduction-band bottom, which frees 1.90 eV. Its luminescence isn't settled, since its levels aren't, so these numbers are only for information. The atoms then move, by 7.6 amu^½ Å in mass-weighted distance, and give 1.36 eV to phonons, so the emission peaks at 0.53 eV. Of that relaxation, 0.24 eV is the correction for the cell's size, mostly for the ions' polarisation beyond it. The motion and its forces are only those within the cell. By the forces that set off that motion, the phonons' mean energy is 37 meV, and so the Huang–Rhys factor is 37. That makes the band 0.53 eV wide at half its height in the cold, and 0.68 eV at 300 K. The two states' parabolas cross 0.05 eV up, which is the classical barrier to capture without light. Any error in HSE06's gap passes into these energies. This capture is at the level (+2/+1), 0.79 eV above the valence-band top and 1.90 eV below the conduction-band bottom. That isn't among the levels above, since the state at a charge of +1 misses being stable by 0.12 eV where it comes nearest. In that state, with three unpaired electrons and 61% of the atoms' spin on one Ni, it has 4 O at 1.86 to 2.14 Å, where Ge had 3 O at 1.90 to 2.00 Å, and lies 0.5 Å off the site.", "At a charge of −2 at least one starting structure didn't settle, or rearranged the whole cell, and is left out. Where Ni has a partly filled d or f shell, its levels are less sure, since r²SCAN misplaces such a shell.", "No charge more positive than +4 was calculated, though it may reach one, so a level may be missing, and the formation energy too high. An electron that might trap itself beside it wasn't sought. Only the nearest neighbours are listed, so longer bonds may be left out."]}, "run_times": {"this_property": ["Our DFT code, r²SCAN single point (18 atoms, 36 k-points): 14 s on 4 vCPUs (Intel Xeon).", "Our DFT code, HSE06 single point with band energies (18 atoms, 36 k-points, bands at 2 k-points): 46 s on 16 vCPUs (AMD EPYC).", "Our DFT code, r²SCAN single point with band energies (18 atoms, 100 k-points, bands at 4 k-points): 39 s on 4 vCPUs (Intel Xeon).", "Our DFT code, r²SCAN DFPT Γ-point phonons, permittivity and Born charges with their ground state (18 atoms, 72 k-points, further k-points of its own for the field's response): 89 s on 16 vCPUs (AMD EPYC).", "pydefect, finite-size charge corrections, 40 runs: 2 to 3 s each on 4 vCPUs, summing to 95 s.", "Its runs, timed or not, include those on the perfect crystal, and any on an element, but not those behind its hull of competing phases."]}}